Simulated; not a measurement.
{"formula": "RbTi2Br8", "space_group": "P-1", "property": "band gap", "method": {"name": "HSE06, without phonons or spin–orbit coupling", "program": "dft", "known_error": "In our tests on 44 magnetic insulators of 3d metals, HSE06 missed the measured gap, mostly an edge of absorption, by 0.7 eV on average, and was usually too wide."}, "notes": ["HSE06 can hold up moments and open a false gap in a compound that is really a metal, as many with one d electron or a mixed valence are.", "Coordinates of k are in the reciprocal axes of the conventional cell.", "The remaining notes are on the crystal's structure and ground state.", "r²SCAN+U+rVV10 can choose the wrong magnetic order, or give one to a crystal that really has none.", "A U can give moments to a compound with one d electron that really has none, as it does the metal SrVO₃, and VO₂, whose ions really pair.", "With a U, an order of the d orbitals can distort a crystal far more than it really does."], "caution": "Some of these results are doubtful; see the notes after them.", "values": {"band_gap_eV": 0.45, "gap_type": "direct", "valence_top_at": "zone-boundary point k = (0.5, −0.5, 0)", "conduction_bottom_at": "zone-boundary point k = (0.5, −0.5, 0)", "least_direct_gap_eV": 0.45, "sizes_of_the_largest_moments_within_atomic_spheres_μB": {"Ti": 0.79}}, "structure": {"cell": {"a": 6.733, "b": 6.754, "c": 9.425, "alpha": 90.22, "beta": 90.66, "gamma": 119.33}, "sites": [["Rb", "1a", 0, 0, 0], ["Ti", "2i", 0.3341, 0.6693, 0.2547], ["Br", "2i", 0.0011, 0.6755, 0.3263], ["Br", "2i", 0.3183, 0.3253, 0.3246], ["Br", "2i", 0.3261, 0.0025, 0.6732], ["Br", "2i", 0.3351, 0.6706, 0.0003]], "relaxed_in": "r²SCAN+U+rVV10 (U = 1.4 eV on Ti)", "starting_structure": "a calculated one from the Alexandria database"}, "ground_state": {"method": "r²SCAN+U+rVV10", "program": "dft", "energy_above_hull_meV_per_atom": 112, "band_gap_eV": 0.0, "magnetic_order": "ferromagnetic", "kind_of_order_is_decided_in_this_method": false}, "notes_on_the_results": {"notes": ["Both edges belong to the majority spin.", "The conduction bands are as low at the zone-boundary point k = (0, 0.5, 0), to within 0.01 eV.", "HSE06's state is the lower of two that were found with the d or f orbitals filled differently, by 8 meV per atom.", "The remaining notes are on the crystal's structure and ground state.", "The crystal's relaxation began in space group P-3m1 with 11 atoms in the primitive cell, and didn't keep that symmetry.", "The magnetic order is undecided, since the lowest states are too close to rank with confidence.", "The ground state's Fermi level lies less than 0.1 eV above a gap of about 2.1 eV, with 1 electron between them for every 11 atoms, and about 0.1 eV below a gap of about 0.7 eV, with 1 hole between them for every 11 atoms.", "The crystal comes out as a metal with its U, which suits insulators: a U favours moments, and an order of charges or orbitals that would open a gap can be missed."]}, "run_times": {"this_property": ["HSE06 single point with band energies, 3 runs (11 atoms, 48 k-points, spin-polarised): from 47 s to 81 s (both of those: bands at 12 k-points) on 32 vCPUs (Intel Xeon), summing to 3.4 min.", "PBEsol+U single point, 2 runs (11 atoms, 12 k-points, spin-polarised): 16 to 17 s each on 4 vCPUs (Intel Xeon).", "PBEsol+U search for the lowest filling of the orbitals (11 atoms, 12 k-points, spin-polarised, light settings): 4.3 min on 4 vCPUs (Intel Xeon).", "Together these used 2.1 vCPU-hours."]}}